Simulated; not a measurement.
{"formula": "C14H14Cl2Sn", "space_group": "C2/c", "property": "refractive index and optical absorption", "method": {"name": "r²SCAN+rVV10 by independent particles, moved to HSE06's gap, without excitons, local fields, phonons or spin–orbit coupling", "program": "dft", "known_error": "In our tests on three crystals of molecules or rare-gas atoms the refractive index was 6 to 9% too high, partly because their relaxed cells are denser than the measured ones."}, "notes": ["Local fields, which are strong in a molecule or a molecular ion, would lower the index most along its bonds, and can halve the birefringence.", "The onsets rest on HSE06's gap, which is too narrow in such crystals, and leave out excitons, which lower a real edge and so take back much of that error, or reverse it. In our two tests, that gap lay 0.3 and 0.4 eV above the measured edge of absorption.", "Coordinates of k are in the reciprocal axes of the conventional cell.", "The remaining notes are on the crystal's structure and ground state.", "In a crystal of molecules, the gap in r²SCAN+rVV10 was typically 35 to 45% narrower than by G₀W₀ in our tests."], "values": {"refractive_index_at_long_wavelengths": 1.87, "electronic_permittivity": 3.49, "refractive_index_at_589_nm": 1.94, "refractive_index_at_589_nm_by_polarisation": {"along b": 1.83, "at 15° from c": 1.92, "at 18° from a": 2.06}, "birefringence_at_long_wavelengths": 0.165, "birefringence_at_589_nm": 0.226, "abbe_number": 16, "onset_of_direct_absorption_at_1_per_μm_eV": 3.89, "onset_above_band_gap_eV": 0.16, "onset_of_direct_absorption_at_10_per_μm_eV": 3.99, "direct_absorption_at_589_nm_per_μm": 0, "efficiency_of_an_ideal_solar_cell_0.5_μm_thick_by_direct_absorption_percent": 0.1}, "structure": {"cell": {"a": 23.567, "b": 4.702, "c": 11.995, "beta": 92.78}, "sites": [["Sn", "4e", 0, 0.0219, 0.25], ["C", "8f", 0.08, 0.1805, 0.3216], ["C", "8f", 0.1216, 0.0487, 0.848], ["C", "8f", 0.1252, 0.1747, 0.9538], ["C", "8f", 0.1593, 0.1389, 0.7687], ["C", "8f", 0.1659, 0.3808, 0.9802], ["C", "8f", 0.1998, 0.3462, 0.7949], ["C", "8f", 0.2034, 0.4668, 0.9009], ["H", "8f", 0.0676, 0.2963, 0.3952], ["H", "8f", 0.0945, 0.3314, 0.2601], ["H", "8f", 0.0958, 0.1077, 0.0155], ["H", "8f", 0.1572, 0.0426, 0.6862], ["H", "8f", 0.1679, 0.4753, 0.0629], ["H", "8f", 0.229, 0.4131, 0.733], ["H", "8f", 0.2352, 0.3721, 0.4211], ["Cl", "8f", 0.0287, 0.3136, 0.6128]], "relaxed_in": "r²SCAN+rVV10", "starting_structure": "a measured one from the Crystallography Open Database"}, "ground_state": {"method": "r²SCAN+rVV10", "program": "dft", "energy_above_hull_meV_per_atom": 138, "magnetic_order": "none"}, "notes_on_the_results": {"notes": ["Every transition is moved up by 0.66 eV, which makes the least direct gap 3.89 eV, as in HSE06. The band gap in HSE06 is 3.74 eV, and without phonons nothing is absorbed between the two.", "The transition across r²SCAN+rVV10's least direct gap, at a point near k = (1, 0.47, 0), is weak: its Kane energy 2|p|²/m is 0.70 eV, as a mean over polarisations. The first transition at that point whose mean Kane energy is 1 eV or more lies 0.16 eV higher. But absorption is strong just above that gap, so the transition across the least direct gap doesn't describe the edge.", "Some polarisation reaches 1 per μm at 3.89 eV, and at 4.71 eV all of them do, a spread of 0.82 eV. The first polarisation lies at 22° from a and the last at 20° from c, 89° apart.", "Up to 11 eV, the mean ε₂, smoothed by 0.1 eV, has peaks of 4.3 at 4.4 eV, 3.6 at 6.3 eV, 2.1 at 7.3 eV and 2.3 at 8.7 eV."]}, "run_times": {"this_property": ["HSE06 single point with band energies (62 atoms, 10 k-points, bands at 5 k-points): 42 s on 32 vCPUs (Intel Xeon).", "r²SCAN+rVV10 single point with independent-particle optics (62 atoms, 24 k-points, 12-point k-mesh for the optics, 254 bands, k·p interpolation between the k-points): 73 s on 16 vCPUs (Intel Xeon).", "r²SCAN+rVV10 single point with independent-particle optics (62 atoms, 24 k-points, 1 k-point for the optics, 89 empty bands): 53 s on 16 vCPUs (Intel Xeon).", "Together these used 56 vCPU-minutes."]}}